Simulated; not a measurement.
{"formula": "La2Cu4ZnSi3", "space_group": "P-4m2", "property": "optical response and colour of a metal", "method": {"name": "r²SCAN", "program": "dft", "known_error": "In our tests on 21 metals, its reflectance near 633 nm missed the measured one by 4 percentage points in the median, but by 19 to 28 in copper, TiN and AuAl₂, and in an earlier test by 38 in VN."}, "notes": ["The spectrum is that of independent particles, without local fields or spin–orbit coupling. The free electrons' damping isn't calculated, but taken as 0.1 eV. The transitions between bands are smeared by 0.1 eV, and their lifetimes, which would smooth peaks and dips, are left out.", "A reflectance is a flat surface's at normal incidence, and the colour is that of its mirror reflection in daylight. They and ε are means over polarisations. The film is free-standing and has that mean ε, and the sunlight is AM1.5G. The sphere is far smaller than the wavelength, and a value for a range is a mean over photon energy.", "r²SCAN puts the filled d bands of Cu too high, so any transitions from them begin too low, in a true metal by some tenths of an eV. r²SCAN misplaces the f levels of La, so the transitions from or to them are unreliable.", "The lowest plasmon is taken as the first energy at which ε₁ rises through zero with an ε₂ under 2, or under 5 if that zero is sharp. The strongest peak of energy loss can lie far higher. Over 8 eV ε₁ often grazes zero, so the plasmon can be many eV wide, and another zero could have counted. Its energy hasn't been tested against measurement."], "structure": {"cell": {"a": 4.168, "c": 9.927}, "sites": [["La", "2g", 0, 0.5, 0.2433], ["Cu", "1a", 0, 0, 0], ["Cu", "1b", 0.5, 0.5, 0], ["Cu", "2g", 0, 0.5, 0.6298], ["Zn", "1c", 0.5, 0.5, 0.5], ["Si", "1d", 0, 0, 0.5], ["Si", "2g", 0, 0.5, 0.872]], "relaxed_in": "r²SCAN", "starting_structure": "a calculated one from the Alexandria database"}, "values": {"unscreened_plasma_energy_of_free_electrons_eV": 4.52, "least_unscreened_plasma_energy_over_polarisations_eV": 3.85, "polarisation_of_plasmon_and_onset": "across c", "lowest_plasmon_eV": 14.38, "interband_onset_eV": null, "reflectance_percent": {"450 nm": 47, "550 nm": 44, "633 nm": 47, "650 nm": 48}, "permittivity_at_633_nm": {"ε1": 0.73, "ε2": 14}, "interband_ε2": {"0.5 eV": 72, "0.75 eV": 36, "1 eV": 25, "1.25 eV": 19, "1.5 eV": 14, "2 eV": 14, "3 eV": 12, "5 eV": 9.3}, "colour_CIELAB": {"L*": 73, "a*": 3, "b*": -1, "C*": 3}, "sunlight_absorbed_by_an_opaque_piece_percent": 43, "daylight_through_a_10_nm_film_percent": 32, "width_of_hyperbolic_range_eV": 0.0, "absorption_of_a_small_sphere_in_water_um2_per_um3": {"400 to 700 nm": 18, "700 to 1350 nm": 7.6}, "mean_interband_ε2_from_800_to_2500_nm": 29}, "ground_state": {"method": "r²SCAN", "program": "dft", "energy_above_hull_meV_per_atom": 16, "magnetic_order": "none"}, "notes_on_the_results": {"notes": ["The free electrons' plasma energy is 4.52 eV (4.8 across c and 3.8 along c). The plasmon is given for light polarised across c, where the crystal conducts best. That polarisation's ε₁ first rises through zero at 1.63 eV, but with an ε₂ of 16 that is too damped to count as a plasmon. The lowest zero that is sharp, or has little loss, is the plasmon at 14.38 eV.", "For light polarised across c, the ε₂ of the transitions between bands is already over 1 at 0.3 eV, the lowest energy that is looked at, so no onset is given. A clear window, in which it stays under 1 just above the plasmon, is looked for only where the plasmon lies under 5 eV.", "At 633 nm, by axis, ε is 1.2 + 16i across c and −0.14 + 10i along c. Depending on the polarisation, it reflects 49% across c and 43% along c, a contrast of 6 points.", "The absorption of a small sphere of it in water has no strong, clear peak between 0.5 and 5 eV, but rises to 54 μm² per μm³ by 5 eV. The sphere's plasmon needs ε₁ near −3.5 and a small ε₂.", "From 2.63 eV to 3.86 eV, ε₁ is negative for one polarisation and positive for another, and that is the widest of several such stretches. But to count as hyperbolic it has to be larger in size than ε₂ in both, and no such range is 0.05 eV wide. Within that stretch it comes nearest at 3.59 eV, where ε is −1.3 + 11i across c and 1.5 + 12i along c."]}, "run_times": {"this_property": ["r²SCAN single point with independent-particle optics (10 atoms, 384 k-points, 192-point k-mesh for the optics, 139 bands, k·p interpolation between the k-points): 1.9 min on 4 vCPUs (AMD EPYC)."]}}